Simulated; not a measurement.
{"formula": "Hf2PS", "space_group": "R3m", "property": "plasma frequency and Fermi velocity", "method": {"name": "r²SCAN", "program": "The DFT code and BoltzTraP2 26.3.1", "known_error": "In our tests on 28 metals, its plasma frequencies missed the measured ones by 13% in the median and were mostly too high, most of all in the magnets Fe and FeSn, at 1.7 and 2.6 times the measured."}, "notes": ["BoltzTraP2 interpolated the bands from 319 irreducible k-points. The sums over the Fermi surface are at 300 K, without spin–orbit coupling. The plasma frequency is Drude's, unscreened. All electrons are taken to have one mean free path λ, which isn't calculated. Correlations that make electrons heavier are left out."], "values": {"plasma_frequency_eV": 4.35, "rms_fermi_velocity_1e5_m_per_s": 4.72, "resistivity_times_mean_free_path_1e-16_ohm_m2": 12.6, "lowest_plasma_frequency_eV": 4.04, "highest_plasma_frequency_eV": 4.9, "resistivity_times_mean_free_path_along_best_axis_1e-16_ohm_m2": 9.76, "resistivity_times_mean_free_path_along_worst_axis_1e-16_ohm_m2": 14.8}, "structure": {"cell": {"a": 3.55, "c": 19.41}, "sites": [["Hf", "3a", 0, 0, 0], ["Hf", "3a", 0, 0, 0.1769], ["P", "3a", 0, 0, 0.5882], ["S", "3a", 0, 0, 0.4194]], "relaxed_in": "r²SCAN", "starting_structure": "a calculated one from the Alexandria database"}, "ground_state": {"method": "r²SCAN", "program": "dft", "energy_above_hull_meV_per_atom": 159, "magnetic_order": "none"}, "notes_on_the_results": {"notes": ["The plasma frequency is 4.04 eV in the ab plane and 4.90 along c, with a root mean square of 4.35. On their own k-mesh, these sums have 0.57 states per eV and atom at the Fermi level.", "The resistivity times λ is 14.8 × 10⁻¹⁶ Ω m² in the ab plane and 9.76 along c, with a harmonic mean of 12.6."]}, "run_times": {"this_property": ["r²SCAN single point with band energies, 3 runs (4 atoms, 722 k-points): from 23 s (bands at 132 k-points) to 25 s (bands at 320 k-points) on 4 vCPUs (Intel Xeon), summing to 72 s.", "BoltzTraP2, band interpolation and Boltzmann transport, 2 runs (4 atoms): 6 s (3 bands, 132 irreducible k-points) and 6 s (5 bands, 319 irreducible k-points) on 4 vCPUs (AMD EPYC).", "Together these used 5.6 vCPU-minutes."]}}